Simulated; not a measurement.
{"formula": "VOF2", "space_group": "P2", "property": "refractive index and optical absorption", "method": {"name": "r²SCAN+U by independent particles, moved to HSE06's gap, without excitons, local fields, phonons or spin–orbit coupling", "program": "dft", "known_error": "We have no test on magnets, and in our tests on 54 other crystals with direct gaps over 1.2 eV, it missed the refractive index measured below the gap by 3% on average."}, "notes": ["In a magnet one shift for all transitions is crude, and those within an ion's own shell, which colour many such crystals, are missing.", "The onsets share the error of HSE06's gap. In our tests on seven magnetic oxides of Ti or V, HSE06's gap was 0.9 to 2.2 eV wider than the measured one.", "The remaining notes are on the crystal's structure and ground state.", "In our tests on five chlorides and bromides, the gap in r²SCAN with a U was up to 1.5 eV too narrow. We have tested no fluoride, whose gap may be several eV too narrow.", "r²SCAN+U can choose the wrong magnetic order, or give one to a crystal that really has none.", "A U can give moments to a compound with one d electron that really has none, as it does the metal SrVO₃, and VO₂, whose ions really pair."], "caution": "The crystal's structure or ground state is in some doubt; see the notes after the results.", "structure": {"cell": {"a": 5.338, "b": 5.119, "c": 7.367, "beta": 92.47}, "sites": [["V", "2e", 0.0354, 0, 0.2434], ["V", "2e", 0.4544, 0.5097, 0.743], ["O", "2e", 0.2103, 0.3309, 0.7052], ["O", "2e", 0.218, 0.7592, 0.2028], ["F", "1a", 0, 0.144, 0], ["F", "1b", 0, 0.9374, 0.5], ["F", "1c", 0.5, 0.4352, 0], ["F", "1d", 0.5, 0.6442, 0.5], ["F", "2e", 0.2867, 0.8329, 0.8031], ["F", "2e", 0.2903, 0.256, 0.3081]], "relaxed_in": "r²SCAN+U (U = 1 eV on V)", "starting_structure": "a calculated one from the Materials Project"}, "values": {"refractive_index_at_long_wavelengths": 1.78, "electronic_permittivity": 3.17, "refractive_index_at_589_nm": 1.82, "refractive_index_at_589_nm_by_polarisation": {"along c": 1.66, "along b": 1.87, "along a": 1.91}, "birefringence_at_long_wavelengths": 0.239, "birefringence_at_589_nm": 0.254, "abbe_number": 29, "onset_of_direct_absorption_at_1_per_μm_eV": 3.8, "onset_above_band_gap_eV": 0.05, "onset_of_direct_absorption_at_10_per_μm_eV": 6.01, "direct_absorption_at_589_nm_per_μm": 0, "efficiency_of_an_ideal_solar_cell_0.5_μm_thick_by_direct_absorption_percent": 0.3}, "ground_state": {"method": "r²SCAN+U", "program": "dft", "energy_above_hull_meV_per_atom": 30, "magnetic_order": "antiferromagnetic"}, "notes_on_the_results": {"notes": ["Every transition is moved up by 1.73 eV, which makes the least direct gap 3.78 eV, as in HSE06. The band gap in HSE06 is 3.75 eV, and without phonons nothing is absorbed between the two.", "The transition across r²SCAN+U's least direct gap is forbidden or nearly so: its Kane energy 2|p|²/m is under 0.01 eV. The first transition at that point whose mean Kane energy is 1 eV or more lies 2.97 eV higher.", "Some polarisation reaches 1 per μm at 3.78 eV, and at 3.89 eV all of them do, a spread of 0.11 eV. The first polarisation lies at 6° from c and the last along b, 90° apart.", "Up to 11 eV, the mean ε₂, smoothed by 0.1 eV, has 5 peaks, of which the lowest in energy and the most prominent are 0.31 at 4.0 eV, 4.4 at 6.4 eV, 4.6 at 7.3 eV and 3.2 at 9.4 eV.", "The remaining notes are on the crystal's structure and ground state.", "The crystal lies 30 meV per atom above another structure of this formula, one from our own calculations in space group Cc."]}, "run_times": {"this_property": ["HSE06 single point (32 atoms, 16 k-points, spin-polarised): 38 s on 16 vCPUs (AMD EPYC).", "r²SCAN+U single point with independent-particle optics (32 atoms, 100 k-points, 262 bands, k·p interpolation between the k-points, spin-polarised): 4.4 min on 16 vCPUs (Intel Xeon).", "r²SCAN+U single point with independent-particle optics (32 atoms, 100 k-points, 1 k-point for the optics, 85 empty bands, spin-polarised): 2.3 min on 16 vCPUs (Intel Xeon).", "Together these used 1.9 vCPU-hours."]}}